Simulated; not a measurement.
{"formula": "YZnAl4", "space_group": "Cmcm", "property": "plasma frequency and Fermi velocity", "method": {"name": "r²SCAN", "program": "The DFT code and BoltzTraP2 26.3.1", "known_error": "In our tests on 28 metals, its plasma frequencies missed the measured ones by 13% in the median and were mostly too high, most of all in the magnets Fe and FeSn, at 1.7 and 2.6 times the measured."}, "notes": ["BoltzTraP2 interpolated the bands from 2944 irreducible k-points. The sums over the Fermi surface are at 300 K, without spin–orbit coupling. The plasma frequency is Drude's, unscreened. All electrons are taken to have one mean free path λ, which isn't calculated. Correlations that make electrons heavier are left out."], "structure": {"cell": {"a": 4.024, "b": 15.875, "c": 6.862}, "sites": [["Y", "4c", 0, 0.3873, 0.25], ["Zn", "4c", 0, 0.7403, 0.25], ["Al", "4a", 0, 0, 0], ["Al", "4c", 0, 0.5768, 0.25], ["Al", "8f", 0, 0.1749, 0.0604]], "relaxed_in": "r²SCAN", "starting_structure": "a calculated one from the Alexandria database"}, "values": {"plasma_frequency_eV": 4.55, "rms_fermi_velocity_1e5_m_per_s": 6.35, "resistivity_times_mean_free_path_1e-16_ohm_m2": 16.0, "lowest_plasma_frequency_eV": 4.07, "highest_plasma_frequency_eV": 4.82, "resistivity_times_mean_free_path_along_best_axis_1e-16_ohm_m2": 14.1, "resistivity_times_mean_free_path_along_worst_axis_1e-16_ohm_m2": 20.1}, "ground_state": {"method": "r²SCAN", "program": "dft", "energy_above_hull_meV_per_atom": 95, "magnetic_order": "none"}, "notes_on_the_results": {"notes": ["The plasma frequency is 4.82 eV along c, 4.72 along a and 4.07 along b, with a root mean square of 4.55. On their own k-mesh, these sums have 0.36 states per eV and atom at the Fermi level.", "The resistivity times λ is 14.1 × 10⁻¹⁶ Ω m² along c, 15.0 along a and 20.1 along b, with a harmonic mean of 16.0."]}, "run_times": {"this_property": ["r²SCAN single point with band energies, 10 runs (12 atoms, 240 k-points): from 7 s (bands at 80 k-points) to 23 s (bands at 1,472 k-points) on 16 vCPUs (AMD EPYC), summing to 2.5 min.", "BoltzTraP2, band interpolation and Boltzmann transport, 5 runs (12 atoms, 7 bands): from 7 s (80 irreducible k-points) to 64 s (2,944 irreducible k-points) on 4 vCPUs (AMD EPYC), summing to 98 s.", "Together these used 46 vCPU-minutes."]}}